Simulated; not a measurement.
{"formula": "K2PdPo2", "space_group": "Immm", "property": "spin–orbit splittings at the band edges", "method": {"name": "r²SCAN with spin–orbit coupling", "program": "dft", "known_error": "In our tests on 11 semiconductors with no atom heavier than tellurium, r²SCAN's split-off energies were typically 5% under the measured ones (in Carrier and Wei, arXiv:cond-mat/0403409), while its gaps are usually too narrow, and its spin splittings have had only one test against measurement (Sakano et al., arXiv:1205.3005)."}, "notes": ["The bands, and so the gap, were made self-consistent with spin–orbit coupling, with no atom moved.", "The remaining notes are on the crystal's structure and ground state.", "Nearly all the compounds of Po from which the hull is built are copies of like elements' compounds, so a missing competing phase is likelier than usual.", "Without spin–orbit coupling, the gap in r²SCAN+rVV10 of a compound of Pb, Bi or Po can be far wider than the real one, as it is in PbTe and Bi₂Te₃.", "With spin–orbit coupling a gap in r²SCAN+rVV10 is usually too narrow, so it needn't be nearer the real one than the gap without."], "values": {"r²SCAN_gap_without_the_coupling_eV": 0.12, "r²SCAN_gap_with_the_coupling_eV": 0.0}, "structure": {"cell": {"a": 4.09, "b": 7.976, "c": 10.449}, "sites": [["K", "4i", 0, 0, 0.2919], ["Pd", "2b", 0, 0.5, 0.5], ["Po", "4g", 0, 0.2299, 0]], "relaxed_in": "r²SCAN+rVV10", "starting_structure": "a guess, made by putting other elements into another crystal's structure, with its cell estimated from like compounds, by learned potentials and a fit to DFT's volumes"}, "ground_state": {"method": "r²SCAN+rVV10", "program": "dft", "energy_above_hull_meV_per_atom": 10, "magnetic_order": "none"}, "notes_on_the_results": {"notes": ["With the coupling any gap is under 0.05 eV in this functional, so there are no band edges to tell of.", "The remaining notes are on the crystal's structure and ground state.", "Spin–orbit coupling takes the ground state's density of states at the Fermi level from 0.00 to 0.21 per eV per atom."]}, "run_times": {"this_property": ["r²SCAN single point, 2 runs (5 atoms): 7 s (72 k-points) and 16 s (288 k-points) on 4 vCPUs.", "r²SCAN single point with band energies, 2 runs (5 atoms, 135 k-points): 11 s (bands at 17 k-points) and 21 s (bands at 149 k-points) on 4 vCPUs.", "r²SCAN+SOC single point with band energies (5 atoms, 96 k-points, with a search for the band edges over many further k-points): 90 s on 16 vCPUs (AMD EPYC).", "Together these used 28 vCPU-minutes."]}}